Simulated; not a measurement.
{"formula": "MoNi", "space_group": "P2_1/m", "property": "relaxed structure and formation energy", "method": {"name": "r²SCAN", "program": "dft", "known_error": "On alloys and other crystals with few anions or none in our tests, it missed measured formation enthalpies by 0.05 eV per atom and volumes by 1.5% on average. Its competing phases and elements may have used any of our builds. Put on one zero, their energies agreed within 0.13 meV per atom in nine of ten, but about one magnetic run in fifty ended in another state."}, "notes": ["A learned potential took the relaxation's first steps, and DFT finished it. No distortion of lower symmetry was looked for, except any that an order of spins or orbitals brings, so the crystal may be unstable against one.", "The hull is built from a list of measured and predicted phases of these elements, in the same method. Most of those were relaxed by a learned potential and then loosely by DFT, which in a few left the potential's cell as it was.", "In our tests the cohesive energies of 22 transition metals missed by 0.4 eV per atom on average, and a compound carries its elements' errors in proportion.", "The states at the Fermi level are averaged over about 0.1 eV.", "The formation energy is relative to bcc Mo and ferromagnetic fcc Ni."], "caution": "Some of these results are doubtful; see the notes after them.", "structure": {"cell": {"a": 2.586, "b": 4.212, "c": 4.749, "beta": 95.05}, "sites": [["Mo", "2e", 0.0826, 0.25, 0.3337], ["Ni", "2e", 0.4979, 0.25, 0.857]], "relaxed_in": "r²SCAN", "before_relaxation": {"source": "a calculated one, made by putting other elements into a structure from the Materials Project or the Crystallography Open Database and relaxing it with the learned potential PET-OMat", "space_group": "P2_1/m", "cell": {"a": 2.59, "b": 4.208, "c": 4.844, "beta": 96.26}, "sites": [["Mo", "2e", 0.0988, 0.25, 0.3352], ["Ni", "2e", 0.4856, 0.25, 0.8608]]}}, "values": {"formation_energy_eV_per_atom": 0.005, "energy_above_hull_meV_per_atom": 41, "cohesive_energy_eV_per_atom": 5.14, "band_gap_eV": 0.0, "states_at_fermi_level_per_eV_per_atom": 0.89, "unenhanced_sommerfeld_coefficient_mJ_per_K2_per_mol_of_atoms": 2.1, "density_g_per_cm3": 9.97, "volume_Å3_per_atom": 12.88, "magnetic_order": "none", "dimensions_of_bonding": 3, "is_polar": false, "nearest_neighbours_Å": {"Ni–Ni": 2.51, "Mo–Ni": 2.57}, "neighbours": {"Mo": "8 Ni (7 at 2.57 to 2.70 and 1 at 3.02 Å) and 6 Mo (2 at 2.59, 2 at 2.69 and 2 at 3.32 Å)", "Ni": "4 Ni (2 at 2.51 and 2 at 2.59 Å) and 8 Mo (7 at 2.57 to 2.70 and 1 at 3.02 Å) [anticuboctahedron]"}, "lowest_mixture_of_other_formulas": [{"formula": "MoNi3", "space_group": "Pmmn", "share_of_atoms": 0.667, "formation_energy_eV_per_atom": -0.054, "structure_is_from": "the Materials Project"}, {"formula": "Mo", "share_of_atoms": 0.333}], "energy_above_that_mixture_meV_per_atom": 41}, "notes_on_the_results": {"notes": ["Another structure of this formula, one built by analogy with a form of MoCo, in space group R-3m, lies 3 meV per atom above the crystal, which counts as a tie, and has nearly the same volume.", "No lower state came from starting with parallel or opposed spins."]}, "run_times": {"relaxation_and_ground_state": ["r²SCAN single point, 16 runs: from 5 s (4 atoms, 648 k-points, light settings) to 49 s (8 atoms, 320 k-points, spin-polarised, light settings) on 4 vCPUs, summing to 6.7 min.", "r²SCAN relaxation, 2 runs (4 atoms, 7 steps): 17 s (784 k-points) and 45 s (4,180 k-points) on 4 vCPUs.", "r²SCAN single point with band energies (4 atoms, 792 k-points, bands at 1,128 k-points): 39 s on 4 vCPUs (Intel Xeon Platinum 8259CL).", "Together these used 33 vCPU-minutes."]}}